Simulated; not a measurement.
{"step": "Ru(acac)* + H* → Ru* + Hacac*", "abbreviations": {"Hacac": "acetylacetone (enol), C5H8O2", "acac": "acetylacetonate, C5H7O2"}, "face": "Ru(10-11)", "about": "Part of a network of reactions for the thermal atomic layer deposition of Ru on itself. The slab was cut from the crystal at rev-vdW-DF2's lattice (a = 2.711, c = 4.276 Å), and is 6.5 Å thick, with its lowest 50% of atoms held. In rev-vdW-DF2 its surface energy is 10% above that of the lowest face that was tried, (0001). In rev-vdW-DF2's tests of this slab with Cl, CO and an adatom, a finer k-mesh than the energies' moved an energy of adsorption by up to 0.02 eV (1.0%), a wider cell (where the site was the same) by 0.008 eV (0.4%), and more held layers by 0.09 eV (4.8%), where the percentages are of those energies' mean size.", "method": "Plane-wave PAW DFT in our DFT code. rev-vdW-DF2 made the structures and vibrations, from starts that learned potentials proposed, and r²SCAN+rVV10, optB88-vdW and RPBE are single points on those structures. optB88-vdW is close kin to rev-vdW-DF2, so their agreement shows little, and RPBE has no dispersion, so it binds large fragments too weakly. A star marks what is adsorbed. Each fragment is alone in its cell on a clean face, where a film that grows is crowded and rough. Energies are electronic, with no zero-point energy unless they say so. The slab is Ru56, with its lowest 28 atoms held, in a cell of 0.93 nm² by 25 Å, with a dipole correction. Its k-mesh is 2×2 shifted for structures and 3×3 for energies, which are extrapolated from a Gaussian smearing of 0.2 eV. Each energy had a search for lower electronic states. rev-vdW-DF2's also tested for a magnet, and the other methods have spin only where it found one. Wavenumbers are with the slab held still, so by the reduced mass the stretch of a bond to one of its atoms is too low, by up to about half where that atom is much the lighter. Reactants and products are each at their lowest found, and apart, from runs that aren't among those timed here. Atoms count as bonded within 1.22 times the sum of their covalent radii plus 0.1 Å, and hollows of different stacking aren't told apart.", "search": "The learned potential PET-MAD began 32 scans, and refined the lowest, which it also tried at 24 other places. Another learned potential climbed from 32 copies of the lowest tops. DFT tried 3 of the lowest paths, and a lower one may exist. Moves between sites and conformers are taken to be faster than the step. One calculator jumped between all these structures, which is the likely cause of any warning on its trajectory's energy.", "known_errors": ["Against 15 barriers of small molecules on Ru, Rh, Ir and NiAl, derived from measurements (three are those of functionals that match molecular beams, one of them RPBE), the mean absolute error was 0.41 eV (46% of the mean size) in rev-vdW-DF2, 0.50 (55%) in r²SCAN+rVV10, 0.35 (39%) in optB88-vdW and 0.16 (18%) in RPBE. On average rev-vdW-DF2 put the 7 from the gas 0.56 eV (77%) too low, the 5 splittings on the surface 0.29 eV (31%) too low and the 3 recombinations 0.28 eV (22%) too high. In rev-vdW-DF2, 29 differences between them of over 0.2 eV (0.87 on average) were 58% off, and 86% had the right sign. So rev-vdW-DF2 missed our pass mark (0.2 eV and 25%, with differences under 50% off and 85% right in sign). RPBE met it. Trends between faces are barely tested. No measured case had a halogen, a precursor or a large ligand, or was on Mo or a silicide.", "In all 26 whole reactions that were checked against tabulated enthalpies (of metal halides, carbonyls and RuO₄), all four methods put the way from the gaseous precursor to the film too far uphill, by a mean 1.6 to 1.9 eV a molecule (47% to 57% of the mean size). Their spread doesn't show this error, and how it's shared among the steps is unknown.", "A random 162 steps were searched again on PET-MAD alone, about three times as hard and from another seed. In rev-vdW-DF2 its top was over 0.1 eV lower (about 14% of a typical barrier) in 24, and that much higher in 11. Only 10 of the lower ones were converged saddles that lead to the products, and those were at most 0.5 eV lower.", "As a test of the program alone, VASP made r²SCAN+rVV10 single points on the same structures for 1099 steps of smaller fragments without spin. Its barriers differed from our DFT code's by a mean 0.004 eV (0.6% of their mean size), and by at most 0.03."], "outcome": "The top is a saddle that was converged on DFT's forces, with a negative curvature along its mode. DFT relaxations from its two sides gave the structures before and after it. Those could stop at 0.05 eV/Å, so either may be a shelf and no true minimum. It's the highest point of a path of several stages, not all of which DFT followed.", "top_above_the_reactants_eV": {"rev-vdW-DF2": 1.58, "r²SCAN+rVV10": 1.7, "optB88-vdW": 1.62, "RPBE": 1.72, "range": "0.14 eV, 8% of their mean size (0.12 eV without RPBE)"}, "reaction_energy_eV": {"rev-vdW-DF2": 0.58, "r²SCAN+rVV10": 0.71, "optB88-vdW": 0.61, "RPBE": 0.64, "range": "0.13 eV, 20% of their mean size (0.13 eV without RPBE)", "signs": "agree"}, "rates": {"about": "By transition-state theory, at kT/h over the highest in free energy of the top and the two sides, with no tunnelling, diffusion or count of equivalent paths. Where two fragments meet, a constant is per site, and is to be multiplied by both coverages. The adsorbate's atoms vibrate harmonically on a rigid slab, with imaginary modes and those under 50 cm⁻¹ raised to that, which understates the entropy of what is loosely bound.", "°C": [200, 300, 400], "forward": {"rev-vdW-DF2_zero_point_change_to_the_top_eV": -0.07, "rev-vdW-DF2_prefactor_over_the_top_at_300_°C_per_s": "7.5e+12", "log10_rate_constant_per_s": {"rev-vdW-DF2": [-3.3, -0.4, 1.6], "r²SCAN+rVV10": [-4.6, -1.5, 0.7], "optB88-vdW": [-3.7, -0.8, 1.3], "RPBE": [-4.8, -1.6, 0.6], "range": [1.5, 1.2, 1.0], "range_without_RPBE": [1.3, 1.1, 0.9]}}, "backward": {"rev-vdW-DF2_zero_point_change_to_the_top_eV": -0.18, "rev-vdW-DF2_prefactor_over_the_top_at_300_°C_per_s": "2.5e+13", "log10_rate_constant_per_s": {"rev-vdW-DF2": [4.6, 6.2, 7.4], "r²SCAN+rVV10": [4.6, 6.2, 7.4], "optB88-vdW": [4.5, 6.1, 7.3], "RPBE": [3.7, 5.5, 6.8], "range": [0.9, 0.7, 0.6], "range_without_RPBE": [0.1, 0.1, 0.1]}}}, "in_rev-vdW-DF2": {"apart": {"Ru(acac)*": "Ru to 4 Ru; C to 1 Ru (×2); O to 2 Ru", "H*": "H to 3 Ru", "Ru*": "Ru to 4 Ru", "Hacac*": "C to 1 Ru (×2); O to 1 Ru (×2); C to 2 Ru"}, "along_the_path": {"before": {"eV_against_the_top_on_the_structures_mesh": -1.43, "parting_Ru1–O7_Å": 2.04, "forming_O7–H16_Å": 3.21, "bonded": "Ru to 4 Ru; C to 1 Ru (×2); O to 2 Ru; H to 3 Ru"}, "top": {"eV_against_the_top_on_the_structures_mesh": 0.0, "parting_Ru1–O7_Å": 2.19, "forming_O7–H16_Å": 1.3, "bonded": "Ru to 4 Ru; C to 1 Ru (×3); O to 2 Ru; H to 1 Ru"}, "after": {"eV_against_the_top_on_the_structures_mesh": -0.48, "parting_Ru1–O7_Å": 2.3, "forming_O7–H16_Å": 0.98, "bonded": "Ru to 4 Ru; C to 1 Ru (×3); O to 2 Ru"}}, "at_the_top": {"bonds_to_the_slab_Å": {"Ru1–Ru(s)": [2.44, 2.48, 2.53, 2.56], "C6–Ru(s)": [2.37], "C8–Ru(s)": [2.16], "C10–Ru(s)": [2.36], "O15–Ru(s)": [2.1, 2.16], "H16–Ru(s)": [1.89]}, "own_bonds_Å": {"C2–C6": 1.5, "Ru1–O7": 2.19, "C6–O7": 1.38, "C6–C8": 1.42, "C8–C10": 1.45, "C10–C11": 1.52, "C10–O15": 1.39}, "bader_charge_e": -0.67, "bader_charges_e": {"Ru1": 0.16, "C2": 0.02, "C6": 0.47, "O7": -1.03, "C8": -0.11, "C10": 0.41, "C11": 0.02, "O15": -1.0}, "work_function_eV": {"clean": 5.2, "with_it": 4.34}, "d_band_centre_of_the_bonded_atoms_when_clean_eV": -1.38, "largest_move_of_a_slab_atom_Å": 0.24, "wavenumbers_cm-1": "1291i 83 92 98 115 122 143 175 196 203 209 228 251 298 335 405 440 468 532 541 571 747 811 833 881 925 948 977 980 996 1079 1166 1213 1274 1338 1350 1382 1394 1413 1420 1456 2828 2903 2917 2959 2997 3049 3069", "structure_Å": "Ru1 0.00 0.00 1.49; C2 3.79 1.85 2.88; H3 4.85 1.79 2.60; H4 3.71 1.96 3.98; H5 3.36 2.78 2.45; C6 2.99 0.66 2.44; O7 1.64 0.87 2.66; C8 3.42 -0.68 2.28; H9 2.68 -1.48 2.43; C10 4.77 -1.07 1.91; C11 5.96 -0.67 2.77; H12 6.16 0.41 2.78; H13 6.86 -1.18 2.41; H14 5.76 -1.00 3.81; O15 4.86 -2.39 1.51; H16 1.39 1.56 1.59; Ru(s) 1.24 1.35 -0.29; Ru(s) 1.22 -1.37 -0.25; Ru(s) -1.41 1.37 0.05; Ru(s) -1.38 -1.48 0.06; Ru(s) 3.52 0.00 0.23; Ru(s) 6.10 -2.74 -0.22; Ru(s) 3.40 -2.78 0.04"}}, "run_times": ["a search for a fragment's poses with the learned potential PET-MAD (71 atoms): 695 s on 16 vCPUs (AMD EPYC).", "a search for a step's saddles with the learned potential PET-MAD (72 atoms): 2,044 s on 16 vCPUs (Intel Xeon).", "rev-vdW-DF2 search for a saddle and its ends in our DFT code, with the learned potential PET-MAD choosing the steps, 2 runs (72 atoms): 753 to 1,179 s each on 16 vCPUs (AMD EPYC, Intel Xeon).", "rev-vdW-DF2 relaxation of a slab in our DFT code (56 atoms): 27 s on 16 vCPUs (AMD EPYC).", "rev-vdW-DF2 single point on a slab in our DFT code, with a search for lower electronic states, 3 runs (56 to 72 atoms): 19 to 386 s each on 16 vCPUs (AMD EPYC).", "r²SCAN+rVV10 single point on a slab in our DFT code, with a search for lower electronic states, 2 runs (56 to 72 atoms): 107 to 155 s each on 16 vCPUs (AMD EPYC).", "optB88-vdW single point on a slab in our DFT code, with a search for lower electronic states, 2 runs (56 to 72 atoms): 46 to 68 s each on 16 vCPUs (AMD EPYC, Intel Xeon).", "RPBE single point on a slab in our DFT code, with a search for lower electronic states, 2 runs (56 to 72 atoms): 29 to 82 s each on 16 vCPUs (AMD EPYC, Intel Xeon).", "searches for saddles and their ends with a learned potential, and not DFT (72 atoms): 18 s on one shared H100.", "rev-vdW-DF2 force constants of an adsorbate by finite differences in our DFT code, 3 runs (72 atoms): 484 to 1,664 s each on 16 vCPUs (AMD EPYC, Intel Xeon)."]}